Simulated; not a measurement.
{"formula": "BaMg2Ag2", "space_group": "I4/mmm", "property": "plasma frequency and Fermi velocity", "method": {"name": "r²SCAN", "program": "The DFT code and BoltzTraP2 26.3.1", "known_error": "In our tests on 28 metals, its plasma frequencies missed the measured ones by 13% in the median and were mostly too high, most of all in the magnets Fe and FeSn, at 1.7 and 2.6 times the measured."}, "notes": ["BoltzTraP2 interpolated the bands from 338 irreducible k-points. The sums over the Fermi surface are at 300 K, without spin–orbit coupling. The plasma frequency is Drude's, unscreened. All electrons are taken to have one mean free path λ, which isn't calculated. Correlations that make electrons heavier are left out."], "values": {"plasma_frequency_eV": 4.78, "rms_fermi_velocity_1e5_m_per_s": 6.91, "resistivity_times_mean_free_path_1e-16_ohm_m2": 15.9, "lowest_plasma_frequency_eV": 4.2, "highest_plasma_frequency_eV": 5.04, "resistivity_times_mean_free_path_along_best_axis_1e-16_ohm_m2": 14.4, "resistivity_times_mean_free_path_along_worst_axis_1e-16_ohm_m2": 19.9}, "structure": {"cell": {"a": 4.557, "c": 12.805}, "sites": [["Ba", "2a", 0, 0, 0], ["Mg", "4d", 0, 0.5, 0.25], ["Ag", "4e", 0, 0, 0.3848]], "relaxed_in": "r²SCAN", "starting_structure": "a calculated one from the Open Quantum Materials Database"}, "ground_state": {"method": "r²SCAN", "program": "dft", "energy_above_hull_meV_per_atom": 14, "magnetic_order": "none"}, "notes_on_the_results": {"notes": ["The plasma frequency is 5.04 eV in the ab plane and 4.20 along c, with a root mean square of 4.78. On their own k-mesh, these sums have 0.49 states per eV and atom at the Fermi level.", "The resistivity times λ is 14.4 × 10⁻¹⁶ Ω m² in the ab plane and 19.9 along c, with a harmonic mean of 15.9."]}, "run_times": {"this_property": ["r²SCAN single point with band energies, 4 runs (5 atoms, 400 k-points): from 14 s (bands at 65 k-points) to 21 s (bands at 320 k-points) on 4 vCPUs (AMD EPYC), summing to 68 s.", "r²SCAN single point with band energies (5 atoms, 400 k-points, bands at 338 k-points): 7 s on 16 vCPUs (AMD EPYC).", "BoltzTraP2, band interpolation and Boltzmann transport, 3 runs (5 atoms, 5 bands): from 7 s (338 irreducible k-points) to 9 s (153 irreducible k-points) on 4 vCPUs (AMD EPYC), summing to 25 s.", "Together these used 8.1 vCPU-minutes."]}}